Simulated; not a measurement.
{"formula": "CaAu6Zn", "space_group": "P4/mmm", "property": "plasma frequency and Fermi velocity", "method": {"name": "r²SCAN", "program": "The DFT code and BoltzTraP2 26.3.1", "known_error": "In our tests on 28 metals, its plasma frequencies missed the measured ones by 13% in the median and were mostly too high, most of all in the magnets Fe and FeSn, at 1.7 and 2.6 times the measured."}, "notes": ["BoltzTraP2 interpolated the bands from 315 irreducible k-points. The sums over the Fermi surface are at 300 K, without spin–orbit coupling. The plasma frequency is Drude's, unscreened. All electrons are taken to have one mean free path λ, which isn't calculated. Correlations that make electrons heavier are left out."], "values": {"plasma_frequency_eV": 5.22, "rms_fermi_velocity_1e5_m_per_s": 8.09, "resistivity_times_mean_free_path_1e-16_ohm_m2": 16.2, "lowest_plasma_frequency_eV": 5.21, "highest_plasma_frequency_eV": 5.25, "resistivity_times_mean_free_path_along_best_axis_1e-16_ohm_m2": 13.1, "resistivity_times_mean_free_path_along_worst_axis_1e-16_ohm_m2": 18.3}, "structure": {"cell": {"a": 3.96, "c": 10.25}, "sites": [["Ca", "1a", 0, 0, 0], ["Au", "2h", 0.5, 0.5, 0.1293], ["Au", "4i", 0, 0.5, 0.3292], ["Zn", "1b", 0, 0, 0.5]], "relaxed_in": "r²SCAN", "starting_structure": "a calculated one from the Alexandria database"}, "ground_state": {"method": "r²SCAN", "program": "dft", "energy_above_hull_meV_per_atom": 63, "magnetic_order": "none"}, "notes_on_the_results": {"notes": ["The plasma frequency is 5.21 eV in the ab plane and 5.25 along c, with a root mean square of 5.22. On their own k-mesh, these sums have 0.32 states per eV and atom at the Fermi level.", "The resistivity times λ is 18.3 × 10⁻¹⁶ Ω m² in the ab plane and 13.1 along c, with a harmonic mean of 16.2."]}, "run_times": {"this_property": ["r²SCAN single point with band energies, 2 runs (8 atoms, 294 k-points): 16 s (bands at 56 k-points) and 17 s (bands at 140 k-points) on 4 vCPUs (AMD EPYC).", "r²SCAN single point with band energies, 3 runs (8 atoms, 294 k-points): from 10 s (bands at 315 k-points) to 13 s (bands at 320 k-points) on 16 vCPUs (AMD EPYC), summing to 34 s.", "BoltzTraP2, band interpolation and Boltzmann transport, 3 runs (8 atoms, 8 bands): from 12 s (140 irreducible k-points) to 14 s (315 irreducible k-points) on 4 vCPUs (AMD EPYC), summing to 39 s.", "Together these used 14 vCPU-minutes."]}}